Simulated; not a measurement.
{"formula": "YTiNbO6", "space_group": "P-31c", "property": "refractive index and optical absorption", "method": {"name": "r²SCAN by independent particles, moved to HSE06's gap, without excitons, local fields, phonons or spin–orbit coupling", "program": "dft", "known_error": "In our tests on 54 crystals with direct gaps over 1.2 eV, it missed the refractive index measured below the gap by 3% on average, while Abbe numbers were about a quarter too high, and absorption near the edge was often only half the measured."}, "notes": ["The onsets share the error of HSE06's gap. In our tests on 35 oxides of early transition metals to which it gave over 4 eV, HSE06's gap was always wider than the measured one, mostly an edge of absorption, by 1.0 eV on average.", "The remaining notes are on the crystal's structure and ground state.", "In a wide-gap oxide of Ti, V, Nb, Ta, Mo or W, the gap in r²SCAN is typically 0 to 15% below the measured edge of absorption, by our tests."], "caution": "The crystal's structure or ground state is in some doubt; see the notes after the results.", "values": {"refractive_index_at_long_wavelengths": 2.14, "electronic_permittivity": 4.57, "refractive_index_at_589_nm": 2.2, "refractive_index_at_589_nm_by_polarisation": {"across c": 2.25, "along c": 2.1}, "birefringence_at_long_wavelengths": 0.135, "birefringence_at_589_nm": 0.15, "abbe_number": 27, "onset_of_direct_absorption_at_1_per_μm_eV": 5.02, "onset_above_band_gap_eV": 0.1, "onset_of_direct_absorption_at_10_per_μm_eV": 5.21, "direct_absorption_at_589_nm_per_μm": 0, "efficiency_of_an_ideal_solar_cell_0.5_μm_thick_by_direct_absorption_percent": 0.0}, "structure": {"cell": {"a": 5.166, "c": 9.671}, "sites": [["Y", "2b", 0, 0, 0], ["Ti", "2c", "1/3", "2/3", 0.25], ["Nb", "2d", "2/3", "1/3", 0.25], ["O", "12i", 0.0036, 0.3622, 0.1395]], "relaxed_in": "r²SCAN", "starting_structure": "a calculated one from the Alexandria database"}, "ground_state": {"method": "r²SCAN", "program": "dft", "energy_above_hull_meV_per_atom": 48, "magnetic_order": "none"}, "notes_on_the_results": {"notes": ["Every transition is moved up by 1.17 eV, which makes the least direct gap 4.95 eV, as in HSE06. The band gap in HSE06 is 4.93 eV, and without phonons nothing is absorbed between the two.", "The transition across r²SCAN's least direct gap, at M, is weak: its Kane energy 2|p|²/m is 0.10 eV, as a mean over polarisations (0.08 across c and 0.14 along c). The first transition at that point whose mean Kane energy is 1 eV or more lies 0.93 eV higher.", "The polarisations' onsets lie close together: their spread, from where one reaches 1 per μm to where all do, is 0.06 eV.", "Up to 12 eV, the mean ε₂, smoothed by 0.1 eV, has peaks of 8.1 at 6.0 eV, 5.4 at 8.2 eV and 5.9 at 11.1 eV.", "The remaining notes are on the crystal's structure and ground state.", "Another structure of this formula, one from the Materials Project in space group P2_1/c, lies 41 meV per atom below the crystal."]}, "run_times": {"this_property": ["HSE06 single point with band energies (18 atoms, 32 k-points, bands at 3 k-points): 23 s on 16 vCPUs (AMD EPYC).", "r²SCAN single point with independent-particle optics (18 atoms, 75 k-points, 153 bands, k·p interpolation between the k-points): 72 s on 4 vCPUs (AMD EPYC).", "r²SCAN single point with independent-particle optics (18 atoms, 75 k-points, 1 k-point for the optics, 60 empty bands): 15 s on 4 vCPUs (AMD EPYC).", "Together these used 12 vCPU-minutes."]}}